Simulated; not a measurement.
{"formula": "CaTi2Ir3", "space_group": "P4/mmm", "property": "plasma frequency and Fermi velocity", "method": {"name": "r²SCAN", "program": "The DFT code and BoltzTraP2 26.3.1", "known_error": "In our tests on 28 metals, its plasma frequencies missed the measured ones by 13% in the median and were mostly too high, most of all in the magnets Fe and FeSn, at 1.7 and 2.6 times the measured."}, "notes": ["BoltzTraP2 interpolated the bands from 1265 irreducible k-points. The sums over the Fermi surface are at 300 K, without spin–orbit coupling. The plasma frequency is Drude's, unscreened. All electrons are taken to have one mean free path λ, which isn't calculated. Correlations that make electrons heavier are left out."], "values": {"plasma_frequency_eV": 3.8, "rms_fermi_velocity_1e5_m_per_s": 4.34, "resistivity_times_mean_free_path_1e-16_ohm_m2": 16.0, "lowest_plasma_frequency_eV": 3.21, "highest_plasma_frequency_eV": 4.76, "resistivity_times_mean_free_path_along_best_axis_1e-16_ohm_m2": 9.21, "resistivity_times_mean_free_path_along_worst_axis_1e-16_ohm_m2": 25.4}, "structure": {"cell": {"a": 3.055, "c": 10.632}, "sites": [["Ca", "1a", 0, 0, 0], ["Ti", "2g", 0, 0, 0.3421], ["Ir", "1d", 0.5, 0.5, 0.5], ["Ir", "2h", 0.5, 0.5, 0.2115]], "relaxed_in": "r²SCAN", "starting_structure": "a calculated one from the Alexandria database"}, "ground_state": {"method": "r²SCAN", "program": "dft", "energy_above_hull_meV_per_atom": 0, "magnetic_order": "none"}, "notes_on_the_results": {"notes": ["The plasma frequency is 3.21 eV in the ab plane and 4.76 along c, with a root mean square of 3.80. On their own k-mesh, these sums have 0.49 states per eV and atom at the Fermi level.", "The resistivity times λ is 25.4 × 10⁻¹⁶ Ω m² in the ab plane and 9.21 along c, with a harmonic mean of 16.0."]}, "run_times": {"this_property": ["r²SCAN single point with band energies, 5 runs (6 atoms, 486 k-points): from 12 s (bands at 84 k-points) to 22 s (bands at 320 k-points) on 4 vCPUs (AMD EPYC), summing to 90 s.", "r²SCAN single point with band energies, 2 runs (6 atoms, 486 k-points): 7 s (bands at 462 k-points) and 13 s (bands at 1,265 k-points) on 16 vCPUs (AMD EPYC).", "BoltzTraP2, band interpolation and Boltzmann transport, 4 runs (6 atoms, 7 bands): from 12 s (84 irreducible k-points) to 27 s (1,265 irreducible k-points) on 4 vCPUs (AMD EPYC), summing to 71 s.", "Together these used 16 vCPU-minutes."]}}